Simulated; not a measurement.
{"formula": "Lu3TlN", "space_group": "Pm-3m", "property": "orbital make-up of the electronic states", "method": {"name": "r²SCAN, with Löwdin's projections of the states", "program": "our DFT code", "known_error": "In our tests on 61 crystals, our DFT code and VASP agreed within 0.05 eV on a centre and 1 point on a share nine times in ten, but another choice of orbitals often changes a share by 10 to 60% of itself, and typically moves a centre by 0.1 eV, or by 0.3 for an early metal's d and 0.7 for a metal's p."}, "notes": ["Our DFT code projects the states on free atoms' orbitals, made orthogonal by Löwdin's method, and our own script averages over energy, so counts and shares are approximate.", "A shell's centre is the mean energy of the middle 80% of its filled states, over all its element's atoms, and its marks are the means around their 10% and 90% points. Its count includes its share of the bonds, so a formally empty shell has one too.", "What a shell has below the lowest energy that is counted, as in the 2s bands of N, O and F, is left out, so its count can be short.", "Energies are from the Fermi level, and states are counted down to −12 eV, or −17 for Tl 6s. A shell may have gaps between its marks, so its centre is a mean and needn't be a level. Weight in a distant band can pull a mark far out, and the centre too.", "Densities of states are of both spins, and are converged to about 5%, except beside narrow peaks and in dips. Those at the Fermi level are averaged over about 0.1 eV, so beside a steep edge they take in its tail.", "The rest of the states lies in shells that aren't named, such as most elements' outer s, or in no orbital, as between the atoms. Most metals' empty p shells aren't projected on, so their neighbours' counts and shares take in part of that weight.", "The d shell of Lu is wide enough to take in part of the neighbours' states, so its weight in the filled states and at the Fermi level can be too high.", "r²SCAN puts Lu's filled 4f levels too high, so their centre is too shallow.", "These states are calculated without spin–orbit coupling, which would split Lu 4f and Tl 6p."], "values": {"filled_shells": {"Lu 5d": {"electrons_per_atom": 1.9, "centre_eV": -2.91, "lower_mark_eV": -6.7, "upper_mark_eV": -0.4}, "Lu 4f": {"electrons_per_atom": 14.0, "centre_eV": -5.43, "lower_mark_eV": -5.6, "upper_mark_eV": -5.3}, "Tl 6s": {"electrons_per_atom": 1.2, "centre_eV": -7.86, "lower_mark_eV": -8.5, "upper_mark_eV": -5.8}, "Tl 6p": {"electrons_per_atom": 2.5, "centre_eV": -2.44, "lower_mark_eV": -4.5, "upper_mark_eV": -1.6}, "N 2p": {"electrons_per_atom": 4.1, "centre_eV": -4.77, "lower_mark_eV": -6.1, "upper_mark_eV": -3.3}}, "states_at_the_fermi_level_per_eV_per_atom": 0.36, "mean_states_per_eV_per_atom_in_ranges_from_the_fermi_level": {"−1.5 to 0 eV": 0.2, "−0.3 to 0 eV": 0.34, "0 to 0.3 eV": 0.4, "0 to 1.5 eV": 0.77}, "shares_at_the_fermi_level_percent": {"Lu 5d": 94, "N 2p": 2, "Tl 6p": 1, "the rest": 4}, "states_at_the_fermi_level_per_eV_per_atom_of_its_element": {"Lu 5d": 0.56, "Lu 4f": 0.002, "Tl 6s": 0.001, "Tl 6p": 0.009, "N 2p": 0.033}}, "structure": {"cell": {"a": 4.655}, "sites": [["Lu", "3c", 0, 0.5, 0.5], ["Tl", "1a", 0, 0, 0], ["N", "1b", 0.5, 0.5, 0.5]], "relaxed_in": "r²SCAN", "starting_structure": "a calculated one, made by putting other elements into a structure from the Materials Project or the Crystallography Open Database and relaxing it with the learned potential PET-OMat"}, "ground_state": {"method": "r²SCAN", "program": "our DFT code", "energy_above_hull_meV_per_atom": 0, "magnetic_order": "none"}, "notes_on_the_results": {"notes": ["Within 1.5 eV of the Fermi level the density of states, per eV and atom and averaged over about 0.1 eV, is highest (1.96) at +1.45 eV. Within 1.5 eV of the Fermi level it is lowest (0.032) at −0.95 eV."]}, "run_times": {"this_property": ["Our DFT code, r²SCAN single point with density of states (5 atoms, 8×8×8 k-mesh, 14×14×14 k-mesh for the density of states): 17 s on 4 vCPUs (Intel Xeon)."]}}